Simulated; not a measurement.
{"property": "binding energies and charge levels of a defect pair", "host": "bulk 2H-WS₂", "formula": "WS2", "space_group": "P6_3/mmc", "defect": "O on a site of S next to a vacancy of W", "symbol": "O_S–v_W", "method": "The defects' values and the gaps are calculated by DFT, and not measured. The main ones are the hybrid HSE06's, with r²SCAN's beside them where those were obtained. The program is the DFT code, a plane-wave PAW code, at 420 eV, with one mean-value k-point in each supercell. In every functional the cell is held at the measured lattice, and the host's sites and the distances between them are r²SCAN's. At each charge r²SCAN relaxed many starts in the small cell (sites, bonds made or broken, spins and random moves), and the best of those in the main cell. HSE06 then relaxed the best few at the charges that might be stable, with further starts where a carrier might settle on one atom. Charged cells have Kumagai and Oba's correction (Phys. Rev. B 89, 195205), by our own code, with the static permittivity. Band edges are the perfect crystal's in the same functional, a hybrid's from a coarse mesh plus r²SCAN's change to a fine one, and they aren't shifted to the measured gap. As a check of the size, r²SCAN's lowest structures were relaxed again in the large cell. There is no spin–orbit coupling, dispersion term or vibrational energy. Each run's spin is collinear and fixed. Open shells with no net spin were tried only on dangling bonds in a covalent crystal, or where some moments had turned over by themselves. Holes on separate anions were mostly tried only with parallel spins, so their net spin is undecided.", "known_error": "Against 60 measured levels of pairs, most of them in Si and none a deep one in an oxide, this method's HSE06 missed by 0.09 eV on average and by at most 0.42, so close levels or spins may be in the wrong order, and 14 of the 60 came out metastable or at or beyond a band's edge. Against 18 measured binding energies HSE06 missed by 0.21 eV on average and by at most 0.74, nearly always binding too strongly. Other functionals' values weren't checked against measurements. Levels in wide-gap oxides and nitrides are probably less sure, since they move with the share of exact exchange. The large cell moved about 95% of r²SCAN's levels and bindings by 0.09 eV or less, though it tends to move a layered host's further. Searching 61 defects again, with three times the random moves, found a lower state in HSE06 for 5 of them, by 0.2 to 0.5 eV, and at 7 of 183 stable charges.", "definitions": "The two parts are nearest neighbours of their kinds of site, and an interstitial lies beside its partner or on an atom beside it. A binding energy is the separate parts' energy less the pair's, so it's positive where they attract. At a fixed charge the parts share it in the cheapest way that their counted states allow, which may leave a hole (h⁺) or an electron (e⁻) to the crystal. At a given Fermi level each has its own stable charge, and electrons come and go at that level. A neutral defect is the lowest of its neutral state and its charged ones with their carriers given to the crystal, at the band's edge or self-trapped. Each charge has the lowest sites, shape and spin that were found for it, so a level may join states on unlike sites. Levels are thermodynamic. Stable charges, structures and unlabelled values are HSE06's. A level at or just beyond an edge is of a localised state, and may lie inside the real gap, above all where HSE06's is too narrow. Another functional's values are for the same charges, from its own valence band, and may lie outside its own gap. They're left out where no such state was obtained in it, or its lowest isn't counted. A state isn't counted if a carrier has over 30% of its weight spread on the far half of the atoms, so shallow, hydrogen-like levels are missing, and such a donor or acceptor shows as charged across the gap. Nor is one in which the host breaks down at an extreme charge, by joining its anions with more holes than the parts bring or by further atoms leaving their sites, though most that have a milder charge's shape do count, as do most pairs with v_O at +2. Such states weren't searched in full. A state's energy is its cell's less the perfect cell's, with its electrons exchanged at the valence band's top and no reservoir for its atoms. Its nearest atoms are in Å from its middle. An atom's moment is the spin in its share of the cell, which can be a neighbour's dangling bond's. A small v is a vacancy.", "notes_with_values_in_HSE06_unless_they_name_another_method": ["Some of these results are doubtful; see the notes after them."], "band_gap_eV": {"HSE06": 1.51, "r2SCAN": 1.09}, "binding_energies": {"at_fixed_charge": [{"reaction": "O_S(0) + v_W(0) → O_S–v_W(0)", "binding_eV": {"HSE06": 0.43, "r2SCAN": 0.33, "r2SCAN_in_the_large_cell": 0.32}}, {"reaction": "O_S(0) + v_W(-1) → O_S–v_W(-1)", "binding_eV": {"HSE06": 0.52, "r2SCAN": 0.42, "r2SCAN_in_the_large_cell": 0.4}}, {"reaction": "O_S(0) + v_W(-2) → O_S–v_W(-2)", "binding_eV": {"HSE06": 0.53, "r2SCAN": 0.45, "r2SCAN_in_the_large_cell": 0.44}}, {"reaction": "O_S(0) + v_W(-3) → O_S–v_W(-3)", "binding_eV": {"HSE06": 0.54, "r2SCAN": 0.45, "r2SCAN_in_the_large_cell": 0.47}}], "by_fermi_level_in_HSE06": [{"fermi_level": "the valence band's top", "reaction": "O_S(0) + v_W(0) → O_S–v_W(0)", "binding_eV": {"HSE06": 0.43}}, {"fermi_level": "mid-gap", "reaction": "O_S(0) + v_W(-1) → O_S–v_W(-1)", "binding_eV": {"HSE06": 0.52}}, {"fermi_level": "the conduction band's bottom", "reaction": "O_S(0) + v_W(-3) → O_S–v_W(-3)", "binding_eV": {"HSE06": 0.54}}], "between_neutral_defects_in_HSE06": {"binding_eV": {"HSE06": 0.43}, "with_their_carriers_in_the_crystal": []}, "further_apart_in_r2SCAN": {"charge": 0, "about": "Some pairings beyond nearest neighbours, on the nearest pair's kinds of site, each relaxed once at its spin, with no search. A negative energy means that it's bound more strongly.", "pairings": [{"sites_apart_Å": 3.96, "energy_above_the_nearest_pair_eV": {"r2SCAN": 0.37}}, {"sites_apart_Å": 4.6, "energy_above_the_nearest_pair_eV": {"r2SCAN": 0.34}}, {"sites_apart_Å": 5.06, "energy_above_the_nearest_pair_eV": {"r2SCAN": 0.12}}, {"sites_apart_Å": 5.06, "energy_above_the_nearest_pair_eV": {"r2SCAN": 0.13}}, {"sites_apart_Å": 5.06, "energy_above_the_nearest_pair_eV": {"r2SCAN": 0.14}}, {"sites_apart_Å": 5.06, "energy_above_the_nearest_pair_eV": {"r2SCAN": 0.15}}]}}, "stable_charges_in_HSE06": [0, -1, -2, -3], "charge_transition_levels": [{"transition": "(0/-1)", "above_valence_band_eV": {"HSE06": 0.17, "r2SCAN": 0.01, "r2SCAN_in_the_large_cell": 0.03}, "below_conduction_band_in_HSE06_eV": 1.34}, {"transition": "(-1/-2)", "above_valence_band_eV": {"HSE06": 0.8, "r2SCAN": 0.59, "r2SCAN_in_the_large_cell": 0.54}, "below_conduction_band_in_HSE06_eV": 0.71}, {"transition": "(-2/-3)", "above_valence_band_eV": {"HSE06": 1.42, "r2SCAN": 1.18, "r2SCAN_in_the_large_cell": 1.06}, "below_conduction_band_in_HSE06_eV": 0.09}], "parts_alone": {"O_S": {"stable_charges_in_HSE06": [0], "charge_transition_levels": []}, "v_W": {"stable_charges_in_HSE06": [0, -1, -2, -3], "charge_transition_levels": [{"transition": "(0/-1)", "above_valence_band_eV": {"HSE06": 0.25, "r2SCAN": 0.1, "r2SCAN_in_the_large_cell": 0.11}, "below_conduction_band_in_HSE06_eV": 1.26}, {"transition": "(-1/-2)", "above_valence_band_eV": {"HSE06": 0.81, "r2SCAN": 0.62, "r2SCAN_in_the_large_cell": 0.57}, "below_conduction_band_in_HSE06_eV": 0.7}, {"transition": "(-2/-3)", "above_valence_band_eV": {"HSE06": 1.44, "r2SCAN": 1.19, "r2SCAN_in_the_large_cell": 1.1}, "below_conduction_band_in_HSE06_eV": 0.07}]}}, "states": [{"method": "HSE06", "charge": 0, "stable_for_fermi_levels_eV": [0.0, 0.17], "net_spin_μB": 0, "structure": "One O lies 0.52 Å from a 3-fold site of S, with 2 W at 1.95 Å. A 6-fold site of W is empty, 2.41 Å from the O.", "energy_eV": {"HSE06": 10729.434}, "of_which_Kumagai_Oba_correction_eV": 0, "nearest_atoms": ["O -0.92 0.53 0.57", "W -2.20 -0.40 -0.56", "W -0.75 2.10 -0.57", "S 2.52 0.40 0.94", "S 0.90 -2.38 0.96", "S -0.67 0.39 -2.16", "S 0.95 -2.42 -2.13", "S 2.61 0.44 -2.16", "S -2.26 3.10 0.99", "S -3.82 0.41 1.00", "S -2.16 -2.27 0.99", "S 0.90 3.01 0.97", "W -0.59 -3.30 -0.52", "W 2.58 2.17 -0.55", "W 2.45 -3.31 -0.62", "W 4.10 -0.46 -0.61"], "next_state_found": {"method": "HSE06", "higher_by_eV": {"HSE06": 0.15}, "net_spin_μB": 2, "structure": "One O lies 0.57 Å from a 3-fold site of S, with 2 W at 1.94 Å. A 6-fold site of W is empty, 2.38 Å from the O. Its largest moments, in μB, are 0.32 on S, 0.30 on S, 0.28 on W, 0.28 on W, 0.27 on S and 0.25 on S."}}, {"method": "HSE06", "charge": -1, "stable_for_fermi_levels_eV": [0.17, 0.8], "net_spin_μB": 1, "structure": "One O lies 0.57 Å from a 3-fold site of S, with 2 W at 1.94 to 1.95 Å. A 6-fold site of W is empty, 2.38 Å from the O. Its largest moments, in μB, are 0.28 on W, 0.26 on W, 0.14 on W and 0.13 on W.", "energy_eV": {"HSE06": 10729.601}, "of_which_Kumagai_Oba_correction_eV": 0.439, "nearest_atoms": ["O -0.92 0.53 0.54", "W -2.22 -0.39 -0.57", "W -0.76 2.12 -0.57", "S 0.92 -2.36 0.99", "S 2.52 0.40 0.99", "S 0.93 -2.39 -2.08", "S 2.56 0.41 -2.08", "S -0.77 0.45 -2.22", "S -2.26 3.10 1.01", "S -3.82 0.41 1.01", "S -2.14 -2.25 0.99", "S 0.89 2.99 0.98", "W -0.57 -3.29 -0.53", "W 2.58 2.15 -0.52", "W 2.48 -3.28 -0.54", "W 4.10 -0.50 -0.54"], "next_state_found": {"method": "HSE06", "higher_by_eV": {"HSE06": 0.32}, "net_spin_μB": 3, "structure": "One O lies 0.57 Å from a 3-fold site of S, with 2 W at 1.92 to 1.97 Å. A 6-fold site of W is empty, 2.35 Å from the O. Its largest moments, in μB, are 0.47 on S, 0.44 on S, 0.32 on W, 0.32 on W, 0.24 on W and 0.22 on W."}}, {"method": "HSE06", "charge": -2, "stable_for_fermi_levels_eV": [0.8, 1.42], "net_spin_μB": 0, "structure": "One O lies 0.60 Å from a 3-fold site of S, with 2 W at 1.94 Å. A 6-fold site of W is empty, 2.36 Å from the O.", "energy_eV": {"HSE06": 10730.404}, "of_which_Kumagai_Oba_correction_eV": 1.181, "nearest_atoms": ["O 0.00 -1.06 0.52", "W -1.46 -1.73 -0.57", "W 1.46 -1.73 -0.58", "S -1.56 1.96 1.00", "S -1.57 1.97 -2.03", "S 1.59 1.99 -2.03", "S 1.59 1.98 1.01", "S 0.01 -0.96 -2.25", "S -1.55 -3.51 1.01", "S 1.55 -3.52 1.02", "S 3.01 -0.73 0.99", "S -3.01 -0.74 0.99", "W -3.12 1.15 -0.52", "W 3.14 1.17 -0.51", "W -1.55 3.80 -0.51", "W 1.57 3.82 -0.50"], "next_state_found": {"method": "HSE06", "higher_by_eV": {"HSE06": 0.05}, "net_spin_μB": 2, "structure": "One O lies 0.57 Å from a 3-fold site of S, with 2 W at 1.94 Å. A 6-fold site of W is empty, 2.34 Å from the O. Its largest moments, in μB, are 0.27 on W, 0.26 on W, 0.26 on W, 0.25 on W, 0.23 on W and 0.23 on W."}}, {"method": "HSE06", "charge": -3, "stable_for_fermi_levels_eV": [1.42, 1.51], "net_spin_μB": 1, "structure": "One O lies 0.60 Å from a 3-fold site of S, with 2 W at 1.94 Å. A 6-fold site of W is empty, 2.33 Å from the O. Its largest moments, in μB, are 0.31 on W and 0.29 on W.", "energy_eV": {"HSE06": 10731.826}, "of_which_Kumagai_Oba_correction_eV": 2.232, "nearest_atoms": ["O 0.00 -1.04 0.51", "W 1.46 -1.74 -0.56", "W -1.46 -1.74 -0.56", "S -1.58 1.95 1.00", "S 1.60 1.97 1.01", "S -1.60 1.97 -2.03", "S 1.62 1.99 -2.02", "S 0.00 -0.93 -2.21", "S 1.55 -3.53 1.03", "S -1.55 -3.53 1.03", "S -3.02 -0.75 1.00", "S 3.03 -0.75 1.00", "W -3.14 1.12 -0.51", "W -1.58 3.77 -0.50", "W 3.16 1.13 -0.50", "W 1.59 3.79 -0.50"]}, {"method": "HSE06", "charge": -4, "stable_for_fermi_levels_eV": null, "net_spin_μB": 0, "structure": "One O lies 0.60 Å from a 3-fold site of S, with 2 W at 1.94 Å. A 6-fold site of W is empty, 2.28 Å from the O.", "energy_eV": {"HSE06": 10733.878}, "of_which_Kumagai_Oba_correction_eV": 3.557}], "search": {"charges_tried": [-6, -5, -4, -3, -2, -1, 0, 1, 2], "r2SCAN_relaxations_in_the_small_cell": 329, "r2SCAN_relaxations_in_the_main_cell": 19, "HSE06_relaxations": 13}, "host_crystal": {"lattice": "measured (Schutte et al., Journal of Solid State Chemistry, 1987, doi:10.1016/0022-4596(87)90057-0), with the atoms relaxed in r²SCAN", "primitive_cell_Å": ["3.1530 0.0000 0.0000", "-1.5765 2.7306 0.0000", "0.0000 0.0000 12.3230"], "atoms_Å": ["W 0.0000 1.8204 3.0808", "W 1.5765 0.9102 9.2423", "S 0.0000 1.8204 7.6779", "S 1.5765 0.9102 4.6451", "S 1.5765 0.9102 1.5164", "S 0.0000 1.8204 10.8066"], "static_permittivity_in_r2SCAN_xx_yy_zz": [13.4, 13.4, 5.8], "supercells": {"small": {"atoms": 72, "nearest_image_Å": 10.9}, "main": {"atoms": 120, "nearest_image_Å": 12.6, "matrix": [[0, -4, 0], [1, 0, 1], [-5, -3, 0]], "k_point": [0.23, 0.27, 0.25]}, "large": {"atoms": 240, "nearest_image_Å": 17.6}}}, "notes_on_the_results": {"notes_with_values_in_HSE06_unless_they_name_another_method": ["O_S–v_W(-2) has another spin within 0.1 eV, so its spin is undecided.", "O_S–v_W(-3) moves, in r²SCAN, by -0.22 eV in the large cell, so its energy isn't converged with the size.", "O_S–v_W(-3) fits a point charge poorly, so its correction may be off by 0.2 eV, by a rough estimate.", "v_W(-2) has another spin within 0.1 eV, so its spin is undecided.", "v_W(-3) fits a point charge poorly, so its correction may be off by 0.2 eV, by a rough estimate."]}, "run_times": ["search of many r²SCAN relaxations, four at a time, in the small cell, 13 runs (71 to 72 atoms): 488 to 6,111 s each on 16 vCPUs (AMD EPYC, Intel Xeon).", "r²SCAN relaxation, in the main cell, 26 runs: 48 to 477 s each on 8 vCPUs (AMD EPYC).", "HSE06 band edges, in the primitive cell (6 atoms): 13 s on 32 vCPUs (AMD EPYC).", "r²SCAN band edges, in the primitive cell, 2 runs (6 atoms): 6 to 11 s each on 32 vCPUs (AMD EPYC).", "HSE06 relaxation, in the main cell, 14 runs: 6 to 37 s each on one H100.", "r²SCAN relaxation, in the large cell, 5 runs: 4 to 9 s each on one H100."]}